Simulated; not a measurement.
{"formula": "CuAgAu", "space_group": "P2_1/m", "property": "orbital make-up of the electronic states", "method": {"name": "r²SCAN, with Löwdin's projections of the states", "program": "our DFT code", "known_error": "In our tests on 61 crystals, our DFT code and VASP agreed within 0.05 eV on a centre and 1 point on a share nine times in ten, but another choice of orbitals often changes a share by 10 to 60% of itself, and typically moves a centre by 0.1 eV, or by 0.3 for an early metal's d and 0.7 for a metal's p."}, "notes": ["Our DFT code projects the states on free atoms' orbitals, made orthogonal by Löwdin's method, and our own script averages over energy, so counts and shares are approximate.", "A shell's centre is the mean energy of the middle 80% of its filled states, over all its element's atoms, and its marks are the means around their 10% and 90% points. Its count includes its share of the bonds, so a formally empty shell has one too.", "Energies are from the Fermi level, and states are counted down to −12 eV. A shell may have gaps between its marks, so its centre is a mean and needn't be a level. Weight in a distant band can pull a mark far out, and the centre too.", "Densities of states are of both spins, and are converged to about 5%, except beside narrow peaks and in dips. Those at the Fermi level are averaged over about 0.1 eV, so beside a steep edge they take in its tail.", "These states are calculated without spin–orbit coupling, which would split Au 5d."], "caution": "Some of these results are doubtful; see the notes after them.", "values": {"filled_shells": {"Cu 3d": {"electrons_per_atom": 9.8, "centre_eV": -2.52, "lower_mark_eV": -4.4, "upper_mark_eV": -1.7}, "Ag 4d": {"electrons_per_atom": 9.9, "centre_eV": -4.78, "lower_mark_eV": -6.3, "upper_mark_eV": -3.2}, "Au 5d": {"electrons_per_atom": 9.8, "centre_eV": -4.67, "lower_mark_eV": -6.3, "upper_mark_eV": -2.4}}, "states_at_the_fermi_level_per_eV_per_atom": 0.27, "mean_states_per_eV_per_atom_in_ranges_from_the_fermi_level": {"−1.5 to 0 eV": 0.3, "−0.3 to 0 eV": 0.28, "0 to 0.3 eV": 0.25, "0 to 1.5 eV": 0.26}, "shares_at_the_fermi_level_percent": {"Cu 3d": 12, "Au 5d": 9, "Ag 4d": 5, "the rest": 75}, "states_at_the_fermi_level_per_eV_per_atom_of_its_element": {"Cu 3d": 0.093, "Ag 4d": 0.039, "Au 5d": 0.068}}, "structure": {"cell": {"a": 2.818, "b": 4.148, "c": 8.073, "beta": 99.92}, "sites": [["Cu", "2e", 0.0381, 0.25, 0.0825], ["Ag", "2e", 0.2068, 0.25, 0.4136], ["Au", "2e", 0.3952, 0.25, 0.787]], "relaxed_in": "r²SCAN", "starting_structure": "a calculated one from the Alexandria database"}, "ground_state": {"method": "r²SCAN", "program": "our DFT code", "energy_above_hull_meV_per_atom": 39, "magnetic_order": "none"}, "notes_on_the_results": {"notes": ["Within 1.5 eV of the Fermi level the density of states, per eV and atom and averaged over about 0.1 eV, is highest (0.53) at the lower end of that range. Within 1.5 eV of the Fermi level it is lowest (0.25) at +0.15 eV.", "The rest of the states lies in shells that aren't named, such as most elements' outer s, or in no orbital, as between the atoms. At the Fermi level it is so large that the named shells are a poor description. Most metals' empty p shells aren't projected on, so their neighbours' counts and shares take in part of that weight."]}, "run_times": {"this_property": ["Our DFT code, r²SCAN single point with density of states (6 atoms, 585 k-points, 3,456-point k-mesh for the density of states): 27 s on 16 vCPUs (AMD EPYC)."]}}